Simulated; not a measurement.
{"fragment": "SiF", "formula": "SiF", "face": "Rh(100)", "about": "Part of a network of reactions for the thermal atomic layer deposition of Rh on itself. The slab was cut from the crystal at rev-vdW-DF2's lattice (a = 3.811 Å), and is 7.6 Å thick, with its lowest 60% of atoms held. In rev-vdW-DF2 its surface energy is 14% above that of the lowest face that was tried, (111). In rev-vdW-DF2's tests of this slab with Cl, CO and an adatom, a finer k-mesh than the energies' moved an energy of adsorption by up to 0.01 eV (0.6%), a wider cell (where the site was the same) by 0.007 eV (0.4%), and more held layers by 0.02 eV (1.1%), where the percentages are of those energies' mean size.", "method": "Plane-wave PAW DFT. rev-vdW-DF2 made the structures and vibrations, from starts that learned potentials proposed, and r²SCAN+rVV10, optB88-vdW and RPBE are single points on those structures. optB88-vdW is close kin to rev-vdW-DF2, so their agreement shows little, and RPBE has no dispersion, so it binds large fragments too weakly. A star marks what is adsorbed. Each fragment is alone in its cell on a clean face, where a film that grows is crowded and rough. Energies are electronic, with no zero-point energy unless they say so. The slab is Rh80, with its lowest 48 atoms held, in a cell of 1.16 nm² by 25 Å, with a dipole correction. Its k-mesh is 2×2 shifted for structures and 3×3 for energies, which are extrapolated from a Gaussian smearing of 0.2 eV. Each energy had a search for lower electronic states. rev-vdW-DF2's also tested for a magnet, and the other methods have spin only where it found one. Free molecules and solids were relaxed in rev-vdW-DF2 too, in cells and meshes of their own, and each method has one cutoff for them and the slab. Atoms count as bonded within 1.22 times the sum of their covalent radii plus 0.1 Å, and hollows of different stacking aren't told apart. Wavenumbers are with the slab held still, so by the reduced mass the stretch of a bond to one of its atoms is too low, by up to about half where that atom is much the lighter.", "search": "The learned potential PET-MAD relaxed 40 starts, which were made by docking it at random sites. It then tried 16 changes to the lowest. Another learned potential relaxed 48 more starts. DFT relaxed 2 of the proposed structures.", "known_errors": ["Against 9 binding energies of H, O and small molecules on Ru, Rh and Ir, derived from measurements, the mean absolute error was 0.33 eV (29% of the mean size) in rev-vdW-DF2, 0.49 (43%) in r²SCAN+rVV10, 0.33 (29%) in optB88-vdW and 0.29 (25%) in RPBE. In rev-vdW-DF2, all of them were too strong. RPBE's error is mostly that of NH₃ and two alkanes, which it binds too weakly or not at all. In rev-vdW-DF2, 7 differences between them of over 0.2 eV (0.61 on average) were 25% off, and 100% had the right sign. So rev-vdW-DF2 missed our pass mark (0.2 eV and 25%, with differences under 50% off and 85% right in sign). Trends between faces are barely tested. No measured case had a halogen, a precursor or a large ligand, or was on Mo or a compound.", "A random 75 early fragments were searched again, about three times as hard and from another seed. In rev-vdW-DF2 that found a state over 0.1 eV lower (3% of a mean formation energy) in 6 of them, by at most 0.8 eV. The larger ones among them had had about 50 to 65 starts on PET-MAD, where later ones have 112."], "formation_energy_eV": {"reaction": "HF(g) + SiH4(g) → SiF* + 2.5 H2(g)", "rev-vdW-DF2": -3.83, "r²SCAN+rVV10": -4.13, "optB88-vdW": -3.75, "RPBE": -3.28, "range": "0.85 eV, 23% of their mean size (0.38 eV without RPBE)", "signs": "agree"}, "in_rev-vdW-DF2": {"bonded": "Si to 4 Rh", "bonds_to_the_slab_Å": {"Si2–Rh(s)": [2.38, 2.38, 2.38, 2.38]}, "own_bonds_Å": {"F1–Si2": 1.61}, "bader_charge_e": 0.61, "bader_charges_e": {"F1": -0.85, "Si2": 1.46}, "work_function_eV": {"clean": 5.37, "with_it": 5.65}, "d_band_centre_of_the_bonded_atoms_when_clean_eV": -1.69, "largest_move_of_a_slab_atom_Å": 0.05, "wavenumbers_cm-1": "113 113 249 257 257 853", "structure_Å": "F1 0.00 0.00 3.04; Si2 0.00 0.00 1.43; Rh(s) -1.36 1.37 0.05; Rh(s) -1.36 -1.37 0.05; Rh(s) 1.37 1.37 0.05; Rh(s) 1.37 -1.37 0.05"}, "run_times": ["a search for a fragment's poses with the learned potential PET-MAD (82 atoms): 196 s on 16 vCPUs (Intel Xeon).", "relaxations with a learned potential, and not DFT (82 atoms): 6 s on one shared H100.", "rev-vdW-DF2 relaxation of a slab, 3 runs (80 to 82 atoms): 67 to 409 s each on 16 vCPUs (AMD EPYC, Intel Xeon).", "rev-vdW-DF2 single point on a slab, with a search for lower electronic states, 3 runs (80 to 82 atoms): 36 to 608 s each on 16 vCPUs (AMD EPYC, Intel Xeon).", "r²SCAN+rVV10 single point on a slab, with a search for lower electronic states, 2 runs (80 to 82 atoms): 157 to 277 s each on 16 vCPUs (AMD EPYC, Intel Xeon).", "optB88-vdW single point on a slab, with a search for lower electronic states, 2 runs (80 to 82 atoms): 111 to 129 s each on 16 vCPUs (Intel Xeon).", "RPBE single point on a slab, with a search for lower electronic states, 2 runs (80 to 82 atoms): 44 to 153 s each on 16 vCPUs (AMD EPYC, Intel Xeon).", "rev-vdW-DF2 force constants of an adsorbate by finite differences in the DFT code (82 atoms): 385 s on 16 vCPUs (Intel Xeon)."]}